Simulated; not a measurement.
{"formula": "K6MnS4", "space_group": "P6_3mc", "property": "refractive index and optical absorption", "method": {"name": "r²SCAN+rVV10 by independent particles, moved to HSE06's gap, without excitons, local fields, phonons or spin–orbit coupling", "program": "dft", "known_error": "We have no test on magnets, and in our tests on 54 other crystals with direct gaps over 1.2 eV, it missed the refractive index measured below the gap by 3% on average."}, "notes": ["In a magnet one shift for all transitions is crude, and those within an ion's own shell, which colour many such crystals, are missing.", "The onsets share the error of HSE06's gap. In our tests on eight chalcogenides of divalent manganese, HSE06 missed the measured gap by 0.3 eV on average, and was about 1 eV too narrow in the one oxide.", "The remaining notes are on the crystal's structure and ground state.", "Without a U, the gap in r²SCAN+rVV10 of a compound with moments on an open d shell can be several times too narrow.", "r²SCAN+rVV10 can choose the wrong magnetic order, or give one to a crystal that really has none."], "values": {"refractive_index_at_long_wavelengths": 1.86, "electronic_permittivity": 3.47, "refractive_index_at_589_nm": 1.95, "refractive_index_at_589_nm_by_polarisation": {"across c": 1.95, "along c": 1.93}, "birefringence_at_long_wavelengths": 0.013, "birefringence_at_589_nm": 0.024, "abbe_number": 11, "onset_of_direct_absorption_at_1_per_μm_eV": 2.84, "onset_above_band_gap_eV": 0.06, "onset_of_direct_absorption_at_10_per_μm_eV": 4.25, "direct_absorption_at_589_nm_per_μm": 0, "efficiency_of_an_ideal_solar_cell_0.5_μm_thick_by_direct_absorption_percent": 6.5}, "structure": {"cell": {"a": 9.815, "c": 7.583}, "sites": [["K", "6c", 0.1467, 0.8533, 0], ["K", "6c", 0.4717, 0.5283, 0.3199], ["Mn", "2b", "1/3", "2/3", 0.704], ["S", "2b", "1/3", "2/3", 0.0272], ["S", "6c", 0.196, 0.804, 0.6048]], "relaxed_in": "r²SCAN+rVV10", "starting_structure": "a measured one from the Crystallography Open Database"}, "ground_state": {"method": "r²SCAN+rVV10", "program": "dft", "energy_above_hull_meV_per_atom": 0, "magnetic_order": "antiferromagnetic"}, "notes_on_the_results": {"notes": ["Every transition is moved up by 0.88 eV, which makes the least direct gap 2.80 eV, as in HSE06. The band gap in HSE06 is 2.78 eV, and without phonons nothing is absorbed between the two.", "The transition across r²SCAN+rVV10's least direct gap, at Γ, is weak: its Kane energy 2|p|²/m is 0.37 eV, as a mean over polarisations (0.00 across c and 1.1 along c). The first transition at that point whose mean Kane energy is 1 eV or more lies 0.03 eV higher.", "The polarisations' onsets lie close together: their spread, from where one reaches 1 per μm to where all do, is 0.02 eV.", "Up to 10 eV, the mean ε₂, smoothed, has peaks of 0.99 at 3.4 eV, 3.7 at 5.4 eV and 4.7 at 7.2 eV.", "Sunlight (AM1.5G) offers 3.3 mA/cm² above the band gap of 2.78 eV, of which a film 500 nm thick on a mirror, with no reflection at its front, absorbs 2.8. With only the radiative loss of a perfect absorber with that gap, a film's efficiency would be 6.5%."]}, "run_times": {"this_property": ["HSE06 single point with band energies (22 atoms, 3×3×3 k-mesh, bands at 4 k-points, spin-polarised): 3.6 min on 16 vCPUs (AMD EPYC).", "r²SCAN+rVV10 single point with independent-particle optics, 2 runs (22 atoms, 80 k-points, spin-polarised): 74 s (1 k-point for the optics, 51 empty bands) and 17 min (122 empty bands) on 16 vCPUs (AMD EPYC).", "Together these used 5.8 vCPU-hours."]}}